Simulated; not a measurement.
{"formula": "SrLaMnN4", "space_group": "P2_1/m", "property": "spin–orbit splittings at the band edges", "method": {"name": "r²SCAN with spin–orbit coupling", "program": "dft", "known_error": "In our tests on 11 semiconductors with no atom heavier than tellurium, r²SCAN's split-off energies were typically 5% under the measured ones (in Carrier and Wei, arXiv:cond-mat/0403409), while its gaps are usually too narrow, and its spin splittings have had only one test against measurement (Sakano et al., arXiv:1205.3005)."}, "notes": ["The bands, and so the gap, were made self-consistent with spin–orbit coupling, with no atom moved.", "The crystal has an inversion, which with time reversal keeps every level twofold, so no band's spins are split.", "Coordinates of k are in the reciprocal axes of the conventional cell.", "The remaining notes are on the crystal's structure and ground state.", "The gap in r²SCAN is typically 20 to 30% too narrow, by our tests."], "structure": {"cell": {"a": 5.777, "b": 5.438, "c": 7.274, "beta": 106.37}, "sites": [["Sr", "2e", 0.2195, 0.25, 0.4404], ["La", "2e", 0.2683, 0.25, 0.9588], ["Mn", "2e", 0.7169, 0.25, 0.7927], ["N", "2e", 0.8702, 0.25, 0.0278], ["N", "2e", 0.9188, 0.25, 0.6643], ["N", "4f", 0.4627, 0.5048, 0.2504]], "relaxed_in": "r²SCAN", "starting_structure": "a calculated one from the Alexandria database"}, "values": {"r²SCAN_gap_without_the_coupling_eV": 1.4, "r²SCAN_gap_with_the_coupling_eV": 1.4, "valence_top_at": "near k = (0.33, 0, 0.21)", "conduction_bottom_at": "near k = (0.17, 0, 0)", "valence_spin_splitting_meV": 0, "valence_spin_splitting_coefficient_α_eV_Å": 0, "conduction_spin_splitting_meV": 0, "conduction_spin_splitting_coefficient_α_eV_Å": 0}, "ground_state": {"method": "r²SCAN", "program": "dft", "energy_above_hull_meV_per_atom": 71, "magnetic_order": "none"}, "notes_on_the_results": {"notes": ["Without the coupling, neither edge is a threefold level that lies clear of the other bands, so no split-off energy is given."]}, "run_times": {"this_property": ["r²SCAN+SOC single point with band energies (14 atoms, 48 k-points, with a search for the band edges over many further k-points): 16 s on 16 vCPUs (AMD EPYC)."]}}